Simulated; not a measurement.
{"formula": "PtAuF6", "space_group": "P-1", "property": "electric field gradients and quadrupole couplings", "method": {"name": "r²SCAN", "program": "dft", "known_error": "These runs use the DFT code's usual PAW data, as the ground state did."}, "notes": ["The gradients are for atoms at rest. Vzz is the tensor's principal value of largest size. A coupling is the size of eQVzz/h, for the isotope's tabulated quadrupole moment Q (Stone, IAEA, INDC(NDS)-0833, 2021). A site's number counts its element's sites in the structure's order.", "Spin–orbit coupling is left out, which can move the gradients at and beside Pt and Au. In our tests it moved some heavy elements' by next to nothing, and Bi's in Bi₂Se₃ by over half.", "The gradients are those of the magnetic state, whose order, uneven filling of the orbitals or slight distortion can give a site a gradient or an asymmetry that the structure's symmetry forbids. Where it makes a site's atoms differ, the largest is given. An NQR line leaves out the hyperfine field of that order, which would split it.", "The remaining notes are on the crystal's structure and ground state.", "r²SCAN can choose the wrong magnetic order, or give one to a crystal that really has none."], "caution": "The crystal's structure or ground state is in some doubt; see the notes after the results.", "values": {"sites": {"Pt": {"Vzz_1e21_V_per_m2": null}, "Au1": {"Vzz_1e21_V_per_m2": -25.7, "asymmetry": 0.14, "Vzz_axis": "at 86° to its shortest bond (to F)", "isotope": "197Au", "quadrupole_coupling_size_MHz": 341, "highest_NQR_line_MHz": 171}, "Au2": {"Vzz_1e21_V_per_m2": -26.0, "asymmetry": 0.15, "Vzz_axis": "at 83° to its shortest bond (to F)", "isotope": "197Au", "quadrupole_coupling_size_MHz": 343, "highest_NQR_line_MHz": 172}, "F1": {"Vzz_1e21_V_per_m2": 20.1, "asymmetry": 0.59}, "F2": {"Vzz_1e21_V_per_m2": 25.7, "asymmetry": 0.08}, "F3": {"Vzz_1e21_V_per_m2": 18.9, "asymmetry": 0.62}, "F4": {"Vzz_1e21_V_per_m2": 20.8, "asymmetry": 0.49}, "F5": {"Vzz_1e21_V_per_m2": 22.5, "asymmetry": 0.4}, "F6": {"Vzz_1e21_V_per_m2": 25.7, "asymmetry": 0.08}}}, "structure": {"cell": {"a": 5.011, "b": 5.07, "c": 10.28, "alpha": 79.25, "beta": 79.75, "gamma": 61.1}, "sites": [["Pt", "2i", 0.163, 0.3064, 0.2494], ["Au", "1a", 0, 0, 0], ["Au", "1h", 0.5, 0.5, 0.5], ["F", "2i", 0.1183, 0.6509, 0.8711], ["F", "2i", 0.105, 0.9856, 0.358], ["F", "2i", 0.1724, 0.4081, 0.6345], ["F", "2i", 0.2374, 0.6353, 0.1404], ["F", "2i", 0.4581, 0.2441, 0.3679], ["F", "2i", 0.5139, 0.9655, 0.8637]], "relaxed_in": "r²SCAN", "starting_structure": "a guess, made by putting other elements into another crystal's structure, and relaxing or resizing it with learned potentials"}, "ground_state": {"method": "r²SCAN", "program": "dft", "energy_above_hull_meV_per_atom": 0, "magnetic_order": "ferromagnetic", "kind_of_order_is_decided_in_this_method": false}, "notes_on_the_results": {"notes": ["In 10²¹ V/m², Vzz comes out as +6.45 (asymmetry 0.13) at Pt. That isn't given as a value, since it's what is left of large parts that cancel, on which our codes have disagreed.", "By Löwdin's projections in the DFT code, Au1's d orbitals hold 9.23 electrons, and dxy + dx²−y² − (dxz + dyz)/2 − dz² is −0.58, with z along the axis of Vzz; Au2's d orbitals hold 9.23 electrons, and dxy + dx²−y² − (dxz + dyz)/2 − dz² is −0.59, with z along the axis of Vzz. These counts move charge from anions to cations, so they compare only between sites with like neighbours, and to about 0.03 electron. A positive imbalance makes Vzz more positive, but uneven p orbitals, which aren't counted, often outweigh it.", "The gradient at Au1 and Au2 is less sure than the known error says. Those of linear gold(I) were 11 to 38% too small, and those of square-planar gold(III) up to 1.9 mm/s off, most of all where the measured one is near zero.", "The remaining notes are on the crystal's structure and ground state.", "The magnetic order is undecided, since the lowest states are too close to rank with confidence.", "The gap depends on the order: in r²SCAN and on the same k-points, another state, with opposed spins and no net moment, has a gap that is 0.06 eV wider.", "Without a U, the gap in r²SCAN of a compound with moments on an open d shell can be several times too narrow."]}, "run_times": {"this_property": ["r²SCAN single point with electric field gradients (16 atoms, 192 k-points, spin-polarised): 34 s on 16 vCPUs (Intel Xeon).", "r²SCAN single point (16 atoms, 192 k-points, spin-polarised): 56 s on 16 vCPUs (AMD EPYC).", "Together these used 24 vCPU-minutes."]}}